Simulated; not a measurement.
{"formula": "Fe5Sn", "space_group": "Cmmm", "property": "Mössbauer parameters", "of": {"nucleus": "119Sn"}, "method": {"name": "r²SCAN", "program": "dft", "known_error": "In our tests its isomer shifts missed 27 measured ones by 0.12 mm/s on average, and its splittings were typically a quarter off, and too large for tin(II)."}, "notes": ["The parameters are for atoms at rest. Velocities are for the γ ray of 23.87 keV. The splitting has the sign of eQVzz, for the excited level's tabulated quadrupole moment Q of −132 mb (Stone, IAEA, INDC(NDS)-0833, 2021).", "The hyperfine field rests on the calculated magnetic order, leaves out its orbital and dipolar parts, and isn't given as a value. At Sb in Pd₂MnSb it was 15% too large (Phys. Rev. C 13, OSTI 7362589).", "The isomer shift is against CaSnO₃ or SnO₂, from the density at the nucleus by a straight line that is fitted to the measured shifts of 27 sites. How well it ranks similar crystals hasn't been tested.", "Spin–orbit coupling is left out, which can move the gradients at and beside Sn. In our tests it moved some heavy elements' by next to nothing, and Bi's in Bi₂Se₃ by over half.", "The gradients are those of the magnetic state, whose order, uneven filling of the orbitals or slight distortion can give a site a gradient or an asymmetry that the structure's symmetry forbids.", "Where the asymmetry is near 1, the signs and Vzz's axis say little.", "The remaining notes are on the crystal's structure and ground state.", "r²SCAN puts the magnetic metals Cr, Fe and Co too low in energy beside many of their compounds, so one that has been made can seem unstable, most of all where that element is among its competing phases. r²SCAN puts grey tin, the reference for Sn, about 0.1 eV per atom too far below white tin, the metal (against the real difference in Mehl et al., arXiv:2010.07168). So a metal's formation energy can be about 0.1 eV too high for each Sn atom, as our fit to measured intermetallics also finds, with a wide scatter. That changes its energy above the hull only where elemental Sn is a competing phase.", "r²SCAN can give a metal moments that are too large, or that the real one lacks, and can choose the wrong order."], "values": {"sites": {"Sn": {"isomer_shift_mm_per_s": 1.38, "quadrupole_splitting_mm_per_s": 0.08, "Vzz_1e21_V_per_m2": -0.85, "asymmetry": 0.88, "Vzz_axis": "along b (towards a neighbouring Fe)", "contact_hyperfine_field_T": null}}}, "structure": {"cell": {"a": 4.204, "b": 8.873, "c": 4.238}, "sites": [["Fe", "2a", 0, 0, 0], ["Fe", "4i", 0, 0.3229, 0], ["Fe", "4j", 0, 0.1778, 0.5], ["Sn", "2c", 0.5, 0, 0.5]], "relaxed_in": "r²SCAN", "starting_structure": "a calculated one from the Alexandria database"}, "ground_state": {"method": "r²SCAN", "program": "dft", "energy_above_hull_meV_per_atom": 54, "magnetic_order": "ferromagnetic"}, "notes_on_the_results": {"notes": ["At Sn, a coarser mesh of k-points changes the quadrupole splitting by 0.01 mm/s.", "At Sn the calculation gives a contact hyperfine field of +9.0 T, counted as positive along the crystal's net spin moment.", "By Löwdin's projections, Sn's valence shell holds 1.44 s and 3.46 p electrons, of which the p orbital along the axis of Vzz holds 1.13 electrons, and the two across it 1.17 each on average. These counts move charge from anions to cations, so they compare only between sites with like neighbours, and to about 0.03 electron. In our tests an imbalance of under 0.2 electron followed the gradient poorly. In a few test crystals an s electron was worth about +3.6 mm/s of shift, and a p electron −0.4."]}, "run_times": {"this_property": ["r²SCAN single point with electric field gradients, 2 runs (6 atoms, spin-polarised): 47 s (2,352 k-points) and 1.7 min (5,400 k-points) on 16 vCPUs (AMD EPYC).", "r²SCAN single point (6 atoms, 1,152 k-points, spin-polarised): 97 s on 4 vCPUs (AMD EPYC).", "Together these used 46 vCPU-minutes."]}}